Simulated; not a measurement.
{"subject": "A step of wet etching: the Sc–N bond of Sc(OH)F(H₂O)–NHSc(OH)₂(H₂O), attacked in water by H₃PO₄, with 3 further water molecules", "context": "The cluster is a free molecule that stands for one site of ScN, with no lattice to hold it. A metal starts with at most four neighbours here, fewer than it has in many solids, and so may react far more easily than its film. Its levels include its uptake of water, which is taken to be fast, so they aren't like for like with a nonmetal's. It can take up only the case's own few waters, which it shares with any second metal, so it may still have too few. The etchant is met in hot phosphoric acid. Clusters and etchants are crossed systematically, so this needn't be a workable etch, and one step's rate isn't a film's etch rate.", "cluster_smiles": "[OH][Sc]([OH])(<-[OH2])[NH:2][Sc:1]([OH])(<-[OH2])[F]", "etchant_smiles": "[OH:3]P(O)(O)=O", "numbered_atoms": "1 is the centre, 2 leaves it, and 3 or an atom like it attacks. Protons on N, O, S and halogens are free to move, so the names are of the starting forms.", "total_charge": 0, "method": {"search": "A learned potential (OrbMol-v2), with a correction for the solvent that we fitted to DFT, searched at random for the complexes, intermediates and saddles, with protons passing directly or by way of the other molecules. It kept only paths on which the named etchant breaks the named bond, though a water may bind the centre too, and which leave the cluster's other bonds whole. So an attack by another of the molecules, on another bond or on a capping group may be faster. It also left out structures with a further bridge to a metal, which can be much lower. Most of that search ran on a quicker network that we taught to copy the potential, which then refined the lowest. A second search tried more of the waters on each metal, and other ways of sharing them and their protons, at the minima and saddles of the likelier paths, and a third did so again at those that then seemed to decide the barrier. DFT converged those that seemed clearly lower, and ωB97M-V chose among them. B3LYP-D4 binds each of a metal's ligands about 10 kJ/mol more weakly than ωB97M-V. That, and its liking for H₃O⁺, were then allowed for in choosing those forms, the paths and the side wells. All structures are closed shells, so no path by way of radicals, or of the solid's own electrons and holes, was searched.", "structures_and_vibrations": "B3LYP-D4 in PySCF, in a C-PCM continuum of water with SMD's radii (but at least 2 Å for metals), then converged the lowest candidates, followed each saddle downhill to both its ends by relaxations in short steps, and gave the vibrations, by differences of its forces. Its basis is def2-SVP on H to F, and def2-TZVP on heavier atoms without the main groups' f functions, with diffuse functions on N, chalcogens and halogens. Every structure, vibration and energy here is from DFT or beyond. ", "energies": "Final energies are single points by PySCF, in the def2-TZVPD basis with density fitting, in SMD's continuum of water at 25 °C, with SMD18's radii for Br and I and at least 2 Å for each metal. Elements past Kr have def2's scalar-relativistic core potentials, and there is no other relativity, no spin–orbit coupling and no counterpoise correction. The second continuum is C-PCM, with 1.2 times the van der Waals radii (1.32 Å for H, and at least 2.4 Å for metals) and no surface tensions. The values in a vacuum are on the same structures. There most ions with two or more negative charges don't bind their last electrons, which only the basis holds in. CCSD(T) is a composite estimate of its basis limit in a vacuum, with ωB97M-V's solvation energy added: Hartree–Fock in quadruple zeta, MP2's correlation extrapolated from triple and quadruple zeta (both by PySCF), and Psi4's DLPNO-CCSD(T) less its local MP2 in triple zeta, with its normal cut-offs, but for a tight one on pairs and looser ones on triples. The bases are jun-cc-pV(n+d)Z for H, B to F and Al to Cl, cc-pwCVnZ for the d block, and aug-cc-pwCVnZ less its highest diffuse shell for the heavier p block, with core potentials from Cu on. The d block's outer cores and the heavier p block's d shells are correlated, and other cores are frozen. On 14 small reactions of ours, the local approximation was 0.014 eV (0.6% of their mean size) from canonical CCSD(T) on average, and at most 0.04 eV (3%), and bound every complex a little too weakly.", "charges_and_bond_orders": "Charges, Wiberg's bond orders (both in intrinsic atomic orbitals) and frontier levels are ωB97M-V's in SMD. Atoms are numbered by their lines in that point's own structure, and angles are in degrees.", "free_energies": "A free energy adds to each method's energy the zero-point and thermal terms of a rigid rotor and harmonic oscillator, with Grimme's free-rotor entropy for soft modes, at 1 mol/L. Each state is the lowest arrangement that was found for it, with no symmetry number or entropy of conformers, so values are for one bond. Changes of conformer and of hydrogen bonds, the moves of protons away from an intermediate's centre or within the reactants' and products' complexes, and a metal's uptake of water are all taken to be fast.", "barriers_and_rates": "The barrier is the largest rise in free energy along the path, from the separate reactants, their complex, or any intermediate that is reached before that rise's top. B3LYP-D4, with estimated thermal terms, judges which minima off the path are so reached. But where such a minimum seemed deep enough to raise the barrier, and its way in lay within about 30 kJ/mol of that top, ωB97M-V at 25 °C settles it for all methods. Every method's barrier is along the path that is lowest by ωB97M-V, which needn't be its own lowest. Rates are Eyring's, with no tunnelling or recrossing. The continuum is that of pure water at 25 °C at every temperature, which is a rough stand-in for a hot or concentrated bath, and its own entropy is counted in the energy. Bringing molecules together costs a gas's entropy here, so a barrier from the separate reactants probably grows too fast with temperature, by roughly 15 kJ/mol in 100 K, and these rates give no reliable activation energy."}, "known_errors": "These calculations missed their check against measurements, in every method. On 31 measured rates of molecules in water, ωB97M-V's barriers are 13 kJ/mol (17%) off on average, which is over a hundredfold in rate. It orders 49 of 53 clearly different pairs of molecules' rates rightly, but its differences are about as far off as the measured ones are large. Against 19 etch rates of Si, Ge and their compounds, each taken as one site's barrier, it's 27 kJ/mol (30%) off, and orders only 16 of 21 clear pairs rightly, so it doesn't predict selectivities. Its 22 activation energies are 30 kJ/mol (51%) too low on average. No molecule tested an oxidation, fluoride's attack on Si, or any bond of Si or Ge but Si–O, and nothing tested HfO₂, ZrO₂, a low-k film or any III–V compound but AlN. For metals, ωB97M-V's barriers are 15 kJ/mol (29%) too low on average for eight exchanges on dissolved Al and Ga. Against nine etch rates of metals' oxides they are 44 (54%) too low, and order only 8 of 14 clear pairs rightly. In our own tests, three new searches in place of the one, with an earlier and less thorough way of following them up, moved 102 barriers by 4 kJ/mol (6%) on average, 13 of them by over 10, and by at most 26. Converging and vibrating the structures again in a triple-zeta basis on every atom moved 21 smaller cases' barriers by 1.2 kJ/mol (1.4%) on average, and by at most 4. The forces leave out the grid's response. Adding it, on a finer grid, moved 34 structures' free energies by 0.3 kJ/mol on average (0.4% of a typical barrier), and by at most 3.", "separate_reactants": {"about": "The zero of every level is the cluster alone at 1 mol/L, and the etchant together with its waters at 1 mol/L, each in the continuum. The cluster's form has NH₂(Sc)(Sc) and OH(Sc) in place of the named form's NH(Sc)(Sc) and OH₂(Sc), since none was found that is clearly lower by ωB97M-V. Its metal has taken up no more water there, so the other levels include any that it then binds.", "cluster": {"centre": "Sc6", "centre's_charge": 1.5, "centre's_neighbours": [{"atoms": "Sc6–N5", "group": "NH₂(Sc), which leaves", "length_ang": 2.169, "bond_order": 0.47, "charge": -1.04, "hydrogen_bonds_accepted": 0}, {"atoms": "Sc6–O7", "group": "OH", "length_ang": 1.941, "bond_order": 0.81, "charge": -0.92, "hydrogen_bonds_accepted": 0, "angle_from_the_leaving_atom": 107}, {"atoms": "Sc6–O8", "group": "OH", "length_ang": 2.007, "bond_order": 0.61, "charge": -0.88, "hydrogen_bonds_accepted": 1, "angle_from_the_leaving_atom": 104}, {"atoms": "Sc6–F9", "group": "F", "length_ang": 1.923, "bond_order": 0.66, "charge": -0.62, "hydrogen_bonds_accepted": 0, "angle_from_the_leaving_atom": 109}], "highest_filled_eV": -10.675, "lowest_empty_eV": 0.479}, "etchant_with_its_waters": {"molecules": "H₃PO₄ + 3 H₂O", "highest_filled_eV": -11.023, "imaginary_modes_counted_as_real_per_cm": ["14i"]}}, "mechanism": "binding first: the metal takes a new group, beside its waters or in place of one, and the bond breaks afterwards", "lowest_path_found": [{"point": "the reactants' complex", "molecules": "Sc₂H₁₆NO₈F²⁺ + HPO₄²⁻", "free_energy_at_25_C_kJ_per_mol": {"ωB97M-V": -121.9, "PBE0-D3(BJ)": -110.7, "r²SCAN-D4": -122.6, "LC-ωPBE-D3(BJ)": -119.8, "ωB97M-V in C-PCM": -132.4}, "energy_without_thermal_terms_by_ωB97M-V_kJ_per_mol": -214.2, "centre": "Sc6", "centre's_charge": 1.44, "centre's_neighbours": [{"atoms": "Sc6–N5", "group": "NH₂(Sc), which leaves", "length_ang": 2.175, "bond_order": 0.49, "charge": -1.0, "hydrogen_bonds_accepted": 0}, {"atoms": "Sc6–O7", "group": "OH₂", "length_ang": 2.194, "bond_order": 0.32, "charge": -0.76, "hydrogen_bonds_accepted": 0, "angle_from_the_leaving_atom": 96}, {"atoms": "Sc6–O8", "group": "OH₂", "length_ang": 2.188, "bond_order": 0.35, "charge": -0.73, "hydrogen_bonds_accepted": 0, "angle_from_the_leaving_atom": 85}, {"atoms": "Sc6–F9", "group": "F", "length_ang": 1.921, "bond_order": 0.68, "charge": -0.6, "hydrogen_bonds_accepted": 0, "angle_from_the_leaving_atom": 100}, {"atoms": "Sc6–O16", "group": "OH₂", "length_ang": 2.241, "bond_order": 0.31, "charge": -0.69, "hydrogen_bonds_accepted": 0, "angle_from_the_leaving_atom": 174}, {"atoms": "Sc6–O17", "group": "OH₂", "length_ang": 2.148, "bond_order": 0.38, "charge": -0.73, "hydrogen_bonds_accepted": 0, "angle_from_the_leaving_atom": 87}]}, {"point": "saddle 1", "what": "Between the two ends of its descents, Sc6–O10 forms.", "unstable_mode_per_cm": "90i", "that_mode_mostly_changes": ["Sc6–O10"], "free_energy_at_25_C_kJ_per_mol": {"ωB97M-V": -107.4, "PBE0-D3(BJ)": -92.9, "r²SCAN-D4": -107.5, "LC-ωPBE-D3(BJ)": -103.8, "ωB97M-V in C-PCM": -122.2}, "energy_without_thermal_terms_by_ωB97M-V_kJ_per_mol": -205.7, "centre": "Sc6", "centre's_charge": 1.45, "centre's_neighbours": [{"atoms": "Sc6–N5", "group": "NH₂(Sc), which leaves", "length_ang": 2.172, "bond_order": 0.49, "charge": -1.0, "hydrogen_bonds_accepted": 0}, {"atoms": "Sc6–O7", "group": "OH₂", "length_ang": 2.185, "bond_order": 0.36, "charge": -0.74, "hydrogen_bonds_accepted": 0, "angle_from_the_leaving_atom": 149}, {"atoms": "Sc6–O8", "group": "OH", "length_ang": 2.03, "bond_order": 0.59, "charge": -0.86, "hydrogen_bonds_accepted": 2, "angle_from_the_leaving_atom": 91}, {"atoms": "Sc6–F9", "group": "F", "length_ang": 1.905, "bond_order": 0.72, "charge": -0.59, "hydrogen_bonds_accepted": 0, "angle_from_the_leaving_atom": 106}, {"atoms": "Sc6–O10", "group": "O(P)", "length_ang": 2.97, "bond_order": 0.09, "charge": -1.01, "hydrogen_bonds_accepted": 2, "angle_from_the_leaving_atom": 74}, {"atoms": "Sc6–O17", "group": "OH₂", "length_ang": 2.239, "bond_order": 0.29, "charge": -0.74, "hydrogen_bonds_accepted": 0, "angle_from_the_leaving_atom": 89}]}, {"point": "intermediate 1", "what": "an intermediate with the bond whole, and a new group other than water on the metal", "molecules": "Sc₂H₁₇PNO₁₂F", "free_energy_at_25_C_kJ_per_mol": {"ωB97M-V": -161.5, "PBE0-D3(BJ)": -137.3, "r²SCAN-D4": -152.9, "LC-ωPBE-D3(BJ)": -153.9, "ωB97M-V in C-PCM": -178.3}, "energy_without_thermal_terms_by_ωB97M-V_kJ_per_mol": -246.9, "centre": "Sc6", "centre's_charge": 1.4, "centre's_neighbours": [{"atoms": "Sc6–N5", "group": "NH₂(Sc), which leaves", "length_ang": 2.173, "bond_order": 0.5, "charge": -0.99, "hydrogen_bonds_accepted": 0}, {"atoms": "Sc6–O7", "group": "OH₂", "length_ang": 2.166, "bond_order": 0.37, "charge": -0.73, "hydrogen_bonds_accepted": 0, "angle_from_the_leaving_atom": 89}, {"atoms": "Sc6–F9", "group": "F", "length_ang": 1.942, "bond_order": 0.64, "charge": -0.62, "hydrogen_bonds_accepted": 0, "angle_from_the_leaving_atom": 99}, {"atoms": "Sc6–O12", "group": "O(P)", "length_ang": 2.104, "bond_order": 0.43, "charge": -0.99, "hydrogen_bonds_accepted": 1, "angle_from_the_leaving_atom": 90}, {"atoms": "Sc6–O15", "group": "OH₂", "length_ang": 2.194, "bond_order": 0.35, "charge": -0.73, "hydrogen_bonds_accepted": 0, "angle_from_the_leaving_atom": 96}, {"atoms": "Sc6–O16", "group": "OH₂", "length_ang": 2.264, "bond_order": 0.29, "charge": -0.7, "hydrogen_bonds_accepted": 0, "angle_from_the_leaving_atom": 172}], "imaginary_modes_counted_as_real_per_cm": ["30i"]}, {"point": "saddle 2", "what": "Between the two ends of its descents, Sc6–N5 breaks and H32 moves from O16 to N5.", "unstable_mode_per_cm": "164i", "that_mode_mostly_changes": ["N5–H32", "N5–Sc6"], "free_energy_at_25_C_kJ_per_mol": {"ωB97M-V": -109.4, "PBE0-D3(BJ)": -92.3, "r²SCAN-D4": -111.0, "LC-ωPBE-D3(BJ)": -102.6, "ωB97M-V in C-PCM": -129.0}, "energy_without_thermal_terms_by_ωB97M-V_kJ_per_mol": -202.6, "centre": "Sc6", "centre's_charge": 1.42, "centre's_neighbours": [{"atoms": "Sc6–N5", "group": "NH₂(Sc), which leaves", "length_ang": 2.89, "bond_order": 0.12, "charge": -1.01, "hydrogen_bonds_accepted": 1}, {"atoms": "Sc6–O7", "group": "OH", "length_ang": 2.031, "bond_order": 0.57, "charge": -0.86, "hydrogen_bonds_accepted": 2, "angle_from_the_leaving_atom": 84}, {"atoms": "Sc6–F9", "group": "F", "length_ang": 1.905, "bond_order": 0.72, "charge": -0.58, "hydrogen_bonds_accepted": 0, "angle_from_the_leaving_atom": 163}, {"atoms": "Sc6–O12", "group": "O(P)", "length_ang": 2.027, "bond_order": 0.57, "charge": -0.98, "hydrogen_bonds_accepted": 0, "angle_from_the_leaving_atom": 89}, {"atoms": "Sc6–O15", "group": "OH₂", "length_ang": 2.23, "bond_order": 0.31, "charge": -0.73, "hydrogen_bonds_accepted": 0, "angle_from_the_leaving_atom": 76}, {"atoms": "Sc6–O16", "group": "OH₂", "length_ang": 2.198, "bond_order": 0.31, "charge": -0.76, "hydrogen_bonds_accepted": 0, "angle_from_the_leaving_atom": 61}], "other_changing_bonds": [{"atoms": "N5–H32", "length_ang": 1.639, "bond_order": 0.18}, {"atoms": "O16–H32", "length_ang": 1.037, "bond_order": 0.63}], "other_imaginary_modes_counted_as_real_per_cm": ["2i"]}, {"point": "the products' complex", "molecules": "ScH₆PO₇F⁻ + ScH₁₁NO₅⁺", "free_energy_at_25_C_kJ_per_mol": {"ωB97M-V": -223.7, "PBE0-D3(BJ)": -202.4, "r²SCAN-D4": -221.2, "LC-ωPBE-D3(BJ)": -218.9, "ωB97M-V in C-PCM": -240.1}, "energy_without_thermal_terms_by_ωB97M-V_kJ_per_mol": -307.2, "centre": "Sc6", "centre's_charge": 1.39, "centre's_neighbours": [{"atoms": "Sc6–N5", "group": "NH₃(Sc), which leaves", "length_ang": 5.995, "bond_order": 0, "charge": -0.81, "hydrogen_bonds_accepted": 0}, {"atoms": "Sc6–O7", "group": "OH", "length_ang": 2.029, "bond_order": 0.58, "charge": -0.89, "hydrogen_bonds_accepted": 1}, {"atoms": "Sc6–O8", "group": "OH₂", "length_ang": 2.232, "bond_order": 0.31, "charge": -0.7, "hydrogen_bonds_accepted": 0}, {"atoms": "Sc6–F9", "group": "F", "length_ang": 1.94, "bond_order": 0.64, "charge": -0.62, "hydrogen_bonds_accepted": 0}, {"atoms": "Sc6–O12", "group": "O(P)", "length_ang": 2.159, "bond_order": 0.41, "charge": -1.04, "hydrogen_bonds_accepted": 0}, {"atoms": "Sc6–O13", "group": "O(P)", "length_ang": 2.206, "bond_order": 0.34, "charge": -1.0, "hydrogen_bonds_accepted": 1}, {"atoms": "Sc6–O15", "group": "OH₂", "length_ang": 2.186, "bond_order": 0.35, "charge": -0.73, "hydrogen_bonds_accepted": 0}]}], "barrier": {"at_25_C_kJ_per_mol": {"ωB97M-V": 54.5, "PBE0-D3(BJ)": 50.6, "r²SCAN-D4": 46.9, "LC-ωPBE-D3(BJ)": 54.0, "ωB97M-V in C-PCM": 55.3}, "range_over_the_methods_kJ_per_mol": 8.4, "that_range_as_percent_of_ωB97M-V's_barrier": 15, "by_ωB97M-V_it_runs": "from intermediate 2, a side well that is reached more easily than that top, to saddle 2", "its_parts_by_ωB97M-V_kJ_per_mol": {"energy_in_a_vacuum": 12.4, "the_continuum": 39.9, "zero_point_energy": 1.1, "thermal_enthalpy": -3.2, "minus_T_times_entropy": 4.3}, "the_same_rise_by_the_structures'_B3LYP-D4_kJ_per_mol": 54.8}, "rates": [{"celsius": 25, "barrier_by_ωB97M-V_kJ_per_mol": 54.5, "log10_of_the_rate_per_second_with_1_mol_per_L_of_etchant": {"ωB97M-V": 3.3, "PBE0-D3(BJ)": 3.9, "r²SCAN-D4": 4.6, "LC-ωPBE-D3(BJ)": 3.3, "ωB97M-V in C-PCM": 3.1}}, {"celsius": 80, "barrier_by_ωB97M-V_kJ_per_mol": 55.2, "log10_of_the_rate_per_second_with_1_mol_per_L_of_etchant": {"ωB97M-V": 4.7, "PBE0-D3(BJ)": 5.3, "r²SCAN-D4": 5.8, "LC-ωPBE-D3(BJ)": 4.8, "ωB97M-V in C-PCM": 4.6}}, {"celsius": 160, "barrier_by_ωB97M-V_kJ_per_mol": 56.4, "log10_of_the_rate_per_second_with_1_mol_per_L_of_etchant": {"ωB97M-V": 6.2, "PBE0-D3(BJ)": 6.6, "r²SCAN-D4": 7.1, "LC-ωPBE-D3(BJ)": 6.2, "ωB97M-V in C-PCM": 6.1}}], "another_path": {"mechanism": "binding first: the metal takes a new group, beside its waters or in place of one, and the bond breaks afterwards", "points": ["the reactants' complex", "saddle 1", "intermediate 1", {"point": "saddle 3", "what": "Between the two ends of its descents, Sc6–O12 forms.", "unstable_mode_per_cm": "88i", "that_mode_mostly_changes": ["Sc6–O12"], "free_energy_at_25_C_kJ_per_mol": {"ωB97M-V": -142.5, "PBE0-D3(BJ)": -127.2, "r²SCAN-D4": -140.0, "LC-ωPBE-D3(BJ)": -138.4, "ωB97M-V in C-PCM": -162.9}, "energy_without_thermal_terms_by_ωB97M-V_kJ_per_mol": -231.4, "centre": "Sc6", "centre's_charge": 1.4, "centre's_neighbours": [{"atoms": "Sc6–N5", "group": "NH₂(Sc), which leaves", "length_ang": 2.197, "bond_order": 0.47, "charge": -0.99, "hydrogen_bonds_accepted": 0}, {"atoms": "Sc6–O7", "group": "OH", "length_ang": 2.02, "bond_order": 0.59, "charge": -0.88, "hydrogen_bonds_accepted": 1, "angle_from_the_leaving_atom": 88}, {"atoms": "Sc6–F9", "group": "F", "length_ang": 1.919, "bond_order": 0.68, "charge": -0.6, "hydrogen_bonds_accepted": 0, "angle_from_the_leaving_atom": 99}, {"atoms": "Sc6–O12", "group": "O(P)", "length_ang": 2.942, "bond_order": 0.08, "charge": -1.01, "hydrogen_bonds_accepted": 2, "angle_from_the_leaving_atom": 91}, {"atoms": "Sc6–O13", "group": "O(P)", "length_ang": 2.088, "bond_order": 0.47, "charge": -1.01, "hydrogen_bonds_accepted": 0, "angle_from_the_leaving_atom": 89}, {"atoms": "Sc6–O15", "group": "OH₂", "length_ang": 2.242, "bond_order": 0.31, "charge": -0.73, "hydrogen_bonds_accepted": 0, "angle_from_the_leaving_atom": 171}]}, {"point": "intermediate 2", "what": "an intermediate with the bond whole, and a new group other than water on the metal", "molecules": "Sc₂H₁₅PNO₁₁F + H₂O", "free_energy_at_25_C_kJ_per_mol": {"ωB97M-V": -163.9, "PBE0-D3(BJ)": -142.9, "r²SCAN-D4": -157.9, "LC-ωPBE-D3(BJ)": -156.6, "ωB97M-V in C-PCM": -184.2}, "energy_without_thermal_terms_by_ωB97M-V_kJ_per_mol": -254.9, "centre": "Sc6", "centre's_charge": 1.35, "centre's_neighbours": [{"atoms": "Sc6–N5", "group": "NH₂(Sc), which leaves", "length_ang": 2.209, "bond_order": 0.45, "charge": -0.99, "hydrogen_bonds_accepted": 0}, {"atoms": "Sc6–O7", "group": "OH", "length_ang": 2.043, "bond_order": 0.57, "charge": -0.88, "hydrogen_bonds_accepted": 1, "angle_from_the_leaving_atom": 87}, {"atoms": "Sc6–F9", "group": "F", "length_ang": 1.948, "bond_order": 0.63, "charge": -0.63, "hydrogen_bonds_accepted": 0, "angle_from_the_leaving_atom": 96}, {"atoms": "Sc6–O12", "group": "O(P)", "length_ang": 2.23, "bond_order": 0.32, "charge": -1.01, "hydrogen_bonds_accepted": 1, "angle_from_the_leaving_atom": 94}, {"atoms": "Sc6–O13", "group": "O(P)", "length_ang": 2.198, "bond_order": 0.38, "charge": -1.04, "hydrogen_bonds_accepted": 0, "angle_from_the_leaving_atom": 89}, {"atoms": "Sc6–O15", "group": "OH₂", "length_ang": 2.259, "bond_order": 0.3, "charge": -0.72, "hydrogen_bonds_accepted": 0, "angle_from_the_leaving_atom": 176}]}, {"point": "saddle 4", "what": "Between the two ends of its descents, Sc6–N5 breaks and H25 moves from O8 to N5.", "unstable_mode_per_cm": "1152i", "that_mode_mostly_changes": ["N5–H25", "O8–H25"], "free_energy_at_25_C_kJ_per_mol": {"ωB97M-V": -102.0, "PBE0-D3(BJ)": -92.9, "r²SCAN-D4": -114.2, "LC-ωPBE-D3(BJ)": -99.7, "ωB97M-V in C-PCM": -112.2}, "energy_without_thermal_terms_by_ωB97M-V_kJ_per_mol": -190.2, "centre": "Sc6", "centre's_charge": 1.41, "centre's_neighbours": [{"atoms": "Sc6–N5", "group": "NH₂(Sc), which leaves", "length_ang": 2.535, "bond_order": 0.2, "charge": -0.95, "hydrogen_bonds_accepted": 1}, {"atoms": "Sc6–O7", "group": "OH₂", "length_ang": 2.116, "bond_order": 0.42, "charge": -0.74, "hydrogen_bonds_accepted": 0, "angle_from_the_leaving_atom": 82}, {"atoms": "Sc6–O8", "group": "OH₂", "length_ang": 2.127, "bond_order": 0.4, "charge": -0.81, "hydrogen_bonds_accepted": 0, "angle_from_the_leaving_atom": 64}, {"atoms": "Sc6–F9", "group": "F", "length_ang": 1.933, "bond_order": 0.65, "charge": -0.57, "hydrogen_bonds_accepted": 1, "angle_from_the_leaving_atom": 163}, {"atoms": "Sc6–O12", "group": "O(P)", "length_ang": 2.122, "bond_order": 0.46, "charge": -1.01, "hydrogen_bonds_accepted": 0, "angle_from_the_leaving_atom": 84}, {"atoms": "Sc6–O13", "group": "O(P)", "length_ang": 2.139, "bond_order": 0.41, "charge": -0.98, "hydrogen_bonds_accepted": 1, "angle_from_the_leaving_atom": 98}], "other_changing_bonds": [{"atoms": "N5–H25", "length_ang": 1.361, "bond_order": 0.37}, {"atoms": "O8–H25", "length_ang": 1.175, "bond_order": 0.45}]}, "the products' complex"], "barrier_at_25_C_kJ_per_mol": {"ωB97M-V": 61.9, "PBE0-D3(BJ)": 50.0, "r²SCAN-D4": 43.7, "LC-ωPBE-D3(BJ)": 56.9, "ωB97M-V in C-PCM": 72.1}}, "net_reaction": {"about": "That bond's reaction with the neutral reagent, between separate molecules in the continuum with no explicit water, each at 1 mol/L but for water, which is pure. The form of [OH][Sc]([OH])(<-[OH2])[NH][Sc]([OH])(<-[OH2])[F] that is used has NH₂(Sc)(Sc) and OH(Sc) in place of the named form's NH(Sc)(Sc) and OH₂(Sc), since none was found that is clearly lower by ωB97M-V. The form of [NH2][Sc]([OH])([OH])<-[OH2] that is used has NH₃(Sc) and OH(Sc) in place of the named form's NH₂(Sc) and OH₂(Sc), since none was found that is clearly lower by ωB97M-V. Against eight measured equilibria, ωB97M-V's net reactions are 28 kJ/mol (109%) too favourable for the four in which HF replaces a borate's OH, and 6 (47%) off on average for the rest.", "smiles": "O=P(O)(O)O + [OH][Sc]([OH])(<-[OH2])[NH][Sc]([OH])(<-[OH2])[F] >> O=P(O)(O)[O][Sc]([OH])(<-[OH2])[F] + [NH2][Sc]([OH])([OH])<-[OH2]", "free_energy_at_25_C_kJ_per_mol": {"ωB97M-V": -99.8, "PBE0-D3(BJ)": -96.3, "r²SCAN-D4": -98.4, "LC-ωPBE-D3(BJ)": -101.6, "CCSD(T)": -101.3, "ωB97M-V in C-PCM": -85.4}, "energy_without_thermal_terms_by_ωB97M-V_kJ_per_mol": -99.7}, "other_saddles_or_held_points": {"about": "These are the structures' own B3LYP-D4 energies, with no thermal terms, above the reactants' complex. None is on the paths above.", "list": [{"between": ["the reactants' complex", "an intermediate with the bond whole, and a new group other than water on the metal"], "is_a_saddle": false, "energy_kJ_per_mol": 25.7, "changing_bonds_ang": ["Sc–O 3.74"]}, {"between": ["the products' complex", "an intermediate with the bond whole, and a new group other than water on the metal"], "is_a_saddle": true, "energy_kJ_per_mol": 63.2, "changing_bonds_ang": ["N–Sc 3.02", "N–H 1.67", "O–H 1.03"]}]}, "starts_in_the_search": 10032, "series": ["M(OH)F(H₂O)–NHM(OH)₂(H₂O), in which what changes is the element M", "Sc(OH)F(H₂O)–NHSc(OH)₂(H₂O) with each etchant"], "structures_ang": {"the separate cluster": ["O 1.327 1.526 -0.744", "Sc -0.676 1.460 -0.039", "O -0.676 1.663 1.877", "O -1.820 2.627 -1.067", "N -1.142 -0.612 -0.414", "Sc 0.516 -1.972 -0.096", "O 0.380 -2.625 1.726", "O 2.148 -0.828 -0.343", "F 0.435 -3.358 -1.425", "H 1.531 1.845 -1.637", "H -1.062 2.280 2.512", "H -2.360 3.394 -0.833", "H -1.482 -0.716 -1.378", "H -1.925 -0.901 0.185", "H 0.114 -3.496 2.053", "H 1.775 0.596 -0.621", "H 2.917 -0.884 0.242"], "the reactants' complex": ["O -2.056 -1.092 -1.464", "Sc -1.796 0.967 -0.709", "O -3.609 1.614 -0.914", "O -0.687 2.505 0.030", "N -1.571 -0.055 1.215", "Sc 0.386 -0.064 2.164", "O 1.472 0.775 0.453", "O 0.034 2.075 2.458", "F -0.120 -0.558 3.950", "O 0.257 -2.214 -1.196", "P 1.326 -1.609 -2.131", "O 2.371 -0.811 -1.373", "O 2.176 -2.855 -2.749", "O 0.676 -0.872 -3.294", "O -0.744 1.154 -2.608", "O 2.487 -0.161 2.938", "O 0.644 -2.024 1.322", "H -2.336 -1.170 -2.389", "H -3.976 2.473 -0.667", "H -0.624 3.366 -0.407", "H -0.611 2.336 3.133", "H -1.942 -1.006 1.140", "H 0.962 1.498 0.028", "H -0.302 2.434 1.563", "H 1.819 0.161 -0.278", "H -0.171 0.358 -2.907", "H -1.179 -1.601 -1.392", "H 1.633 -3.456 -3.285", "H -0.203 1.949 -2.731", "H -2.200 0.426 1.869", "H 2.710 -0.171 3.882", "H 3.220 0.283 2.482", "H 1.441 -2.522 1.561", "H 0.514 -2.131 0.309"], "saddle 1": ["O -1.140 -0.299 -2.003", "Sc -1.793 1.052 -0.441", "O -3.723 1.076 -0.664", "O 0.314 1.750 -0.306", "N -1.564 -0.752 0.800", "Sc 0.296 -1.052 1.880", "O 2.477 -1.178 1.864", "O 0.406 0.933 2.288", "F -0.177 -1.780 3.576", "O 0.934 -1.409 -0.998", "P 2.286 -0.837 -1.481", "O 3.402 -1.230 -0.523", "O 2.609 -1.520 -2.925", "O 2.181 0.641 -1.795", "O -1.736 2.725 -1.931", "O -1.766 2.119 1.483", "O 0.483 -3.053 0.893", "H -0.927 0.084 -2.868", "H -4.340 1.726 -1.024", "H 1.010 1.345 -0.911", "H 0.623 1.576 0.616", "H -1.780 -1.583 0.242", "H 2.908 -1.211 0.933", "H 1.015 1.295 2.947", "H 2.934 -0.475 2.351", "H -0.982 3.331 -2.000", "H -0.299 -0.785 -1.677", "H 2.736 -2.482 -2.869", "H -2.521 3.217 -2.216", "H -2.303 -0.708 1.510", "H -2.547 2.027 2.050", "H -0.975 1.763 2.002", "H 1.203 -3.630 1.192", "H 0.758 -2.676 0.003"], "intermediate 1": ["O -2.409 -1.159 -0.081", "Sc -0.778 -1.511 1.387", "O 0.750 -1.121 2.688", "O -1.036 -3.463 1.518", "N 0.629 -1.469 -0.310", "Sc 1.744 0.347 -0.735", "O 2.026 0.645 1.391", "O -2.381 -1.406 3.008", "F 3.513 -0.424 -0.947", "O -2.493 1.087 -1.387", "P -1.191 1.691 -1.870", "O -0.057 1.432 -0.838", "O -0.753 1.307 -3.267", "O -1.375 3.304 -1.935", "O 1.553 0.222 -2.917", "O 2.693 2.387 -0.988", "O -1.093 0.738 1.535", "H -2.442 -0.291 -0.603", "H 1.296 -1.860 2.991", "H 1.669 -0.633 -3.357", "H -0.500 -4.109 1.039", "H 0.111 -1.734 -1.154", "H 2.920 0.806 1.730", "H -2.987 -2.160 3.089", "H -2.940 -0.613 3.047", "H -2.577 -1.868 -0.720", "H 1.303 -2.227 -0.161", "H 0.653 0.597 -3.201", "H -0.582 1.147 2.250", "H 1.580 -0.073 1.994", "H 3.518 2.480 -1.492", "H 2.119 3.114 -1.279", "H -1.742 3.680 -1.119", "H -0.740 1.136 0.694"], "saddle 2": ["O 0.075 -1.300 2.450", "Sc 1.534 -0.853 0.867", "O 2.453 -0.566 -1.111", "O 3.050 -0.481 2.031", "N 0.759 1.127 0.625", "Sc -0.881 1.363 -1.743", "O 0.244 -0.187 -2.419", "O 2.260 -3.007 0.859", "F -1.676 2.004 -3.350", "O -2.223 -1.268 1.194", "P -2.851 -0.029 0.580", "O -2.295 0.222 -0.845", "O -2.765 1.241 1.401", "O -4.405 -0.444 0.388", "O -1.721 2.901 -0.363", "O 0.896 2.640 -1.535", "O -0.054 -1.893 -0.337", "H 0.124 -0.780 3.266", "H 0.173 -0.474 -3.341", "H -1.142 3.583 0.010", "H 3.691 -1.055 2.469", "H -0.132 1.272 1.109", "H 2.991 -1.288 -1.471", "H 1.944 -3.638 0.194", "H 3.189 -3.228 1.027", "H -0.871 -1.236 2.112", "H 1.403 1.747 1.130", "H -2.143 2.415 0.410", "H -4.955 0.279 0.043", "H 1.695 -0.406 -1.766", "H 1.639 2.412 -2.117", "H 1.037 2.120 -0.649", "H -0.940 -1.778 0.088", "H -0.102 -1.417 -1.207"], "the products' complex": ["O 0.987 -2.459 -2.565", "Sc 0.166 -0.853 -1.817", "O -0.901 -1.770 -0.154", "O 1.695 -0.239 -0.600", "N 0.973 0.523 -3.477", "Sc -0.267 1.502 2.306", "O -1.786 1.651 0.969", "O -1.643 1.174 4.033", "F 0.013 3.273 3.046", "O 1.006 -1.968 3.918", "P 1.010 -0.954 2.820", "O 1.397 0.488 3.237", "O -0.361 -0.694 2.115", "O 2.018 -1.470 1.691", "O 1.069 1.945 0.633", "O -1.565 -1.299 -3.202", "O -1.186 0.828 -1.371", "H 0.671 -3.055 -3.257", "H -0.816 -2.732 -0.064", "H -1.792 0.266 4.342", "H 1.914 -0.994 0.801", "H 0.472 0.412 -4.363", "H -2.657 1.298 1.200", "H -1.558 1.721 4.830", "H 1.957 0.320 -3.675", "H 2.576 -0.159 -0.995", "H 0.926 1.517 -3.238", "H -0.708 -1.376 0.764", "H 1.890 2.397 0.879", "H 1.349 1.114 0.112", "H -2.447 -0.958 -2.988", "H -1.696 -2.197 -3.545", "H -1.272 1.591 -1.961", "H -1.436 1.156 -0.425"], "saddle 3": ["O -2.534 -1.234 -0.514", "Sc -0.933 -1.879 0.810", "O 0.842 -1.803 2.073", "O -1.187 -3.810 0.699", "N 0.471 -1.689 -0.848", "Sc 1.792 0.046 -1.123", "O 2.244 -0.086 0.842", "O -2.283 -2.037 2.630", "F 3.145 -0.791 -2.195", "O -2.119 0.940 -1.877", "P -0.772 1.612 -1.744", "O -0.360 1.871 -0.290", "O 0.384 0.861 -2.432", "O -0.806 3.022 -2.532", "O 2.944 1.969 -1.143", "O 1.517 3.640 0.351", "O -1.122 0.211 1.512", "H -2.389 -0.385 -1.054", "H 1.341 -2.627 2.184", "H 2.506 2.696 -0.612", "H -1.730 -4.389 1.249", "H -0.021 -1.854 -1.731", "H 1.318 4.502 -0.045", "H -2.799 -1.276 2.941", "H -2.840 -2.820 2.766", "H 0.734 3.061 0.136", "H 1.102 -2.491 -0.741", "H -1.564 3.582 -2.294", "H -0.828 0.898 0.827", "H 1.492 -1.109 1.664", "H -2.889 -1.894 -1.128", "H 2.881 0.481 1.297", "H 3.132 2.349 -2.015", "H -0.670 0.436 2.338"], "intermediate 2": ["O -2.415 -1.677 0.336", "Sc -0.658 -1.729 1.627", "O 1.162 -1.076 2.624", "O -0.624 -3.634 2.044", "N 0.572 -1.776 -0.164", "Sc 1.462 0.079 -0.969", "O 2.302 0.351 0.874", "O -1.865 -1.547 3.544", "F 2.856 -0.796 -2.010", "O -2.412 0.150 -1.521", "P -1.117 0.866 -1.808", "O -0.342 1.318 -0.539", "O -0.050 0.051 -2.564", "O -1.514 2.157 -2.661", "O 2.306 2.056 -1.663", "O 0.677 3.648 -3.173", "O -1.137 0.439 1.746", "H -2.675 -2.514 -0.079", "H 0.924 3.695 -4.112", "H 3.186 2.046 -2.070", "H -1.048 -4.113 2.768", "H 0.075 -2.248 -0.925", "H 2.628 1.211 1.172", "H -2.281 -2.332 3.933", "H -2.484 -0.813 3.680", "H -2.428 -0.976 -0.396", "H 1.369 -2.384 0.050", "H 1.770 -1.766 2.929", "H -0.716 0.939 2.460", "H 1.697 -0.464 1.972", "H -0.737 2.734 -2.888", "H 0.622 4.571 -2.877", "H 1.750 2.654 -2.221", "H -0.856 0.879 0.882"], "saddle 4": ["O 0.170 -0.696 -3.799", "Sc -0.316 -0.997 -1.927", "O -0.838 -2.075 -0.039", "O 1.715 -1.626 -1.294", "N 0.327 1.137 -1.378", "Sc -0.384 1.549 1.020", "O -2.285 1.081 0.218", "O 0.173 3.276 -0.088", "F -1.012 2.384 2.646", "O 1.874 -0.301 3.493", "P 1.514 -0.234 1.949", "O 1.669 1.223 1.446", "O -0.033 -0.415 1.791", "O 2.338 -1.270 1.245", "O 0.418 1.488 4.796", "O -0.773 -3.092 -2.647", "O -2.253 -0.349 -1.827", "H 0.194 -1.335 -4.523", "H -0.558 -1.512 0.742", "H 2.458 -1.305 -1.828", "H 1.982 -1.500 -0.332", "H 1.334 1.062 -1.557", "H -0.425 -2.941 0.098", "H -0.529 3.866 -0.405", "H 0.299 2.391 -0.851", "H 1.360 0.372 4.039", "H -0.079 1.474 -2.259", "H -3.041 0.885 0.791", "H -0.124 1.884 4.077", "H 0.953 2.218 5.142", "H -0.342 -3.411 -3.456", "H -0.832 -3.858 -2.053", "H -2.352 0.477 -0.648", "H -2.602 0.147 -2.582"]}, "run_times": ["search by a learned potential (OrbMol-v2) plus a model of solvation (34 atoms): 1,001 s on 32 vCPUs (AMD EPYC).", "convergence of saddles, with the descents to their ends, by B3LYP-D4 in C-PCM water, in PySCF, 10 runs (34 atoms): 1,029 to 2,455 s each on 16 vCPUs (AMD EPYC, Intel Xeon).", "relaxation of the lowest candidates by B3LYP-D4 in C-PCM water, in PySCF, 10 runs (34 atoms): 107 to 1,795 s each on 16 vCPUs (AMD EPYC, Intel Xeon).", "search by a learned potential (OrbMol-v2) plus a model of solvation, 11 runs (11 to 34 atoms): 44 to 2,816 s each on 16 vCPUs (AMD EPYC, Intel Xeon).", "vibrations by B3LYP-D4 in C-PCM water, in PySCF, 16 runs (34 atoms): 799 to 2,077 s each on 32 vCPUs (AMD EPYC, Intel Xeon).", "def2-TZVPD single points in PySCF, in four functionals in SMD water, and in ωB97M-V also in C-PCM and a vacuum, 15 runs (34 atoms): 759 to 1,812 s each on 16 vCPUs (AMD EPYC, Intel Xeon).", "relaxation of the lowest candidates by B3LYP-D4 in C-PCM water, in PySCF, 2 runs (14 to 17 atoms): 242 to 390 s each on 8 vCPUs (AMD EPYC).", "vibrations by B3LYP-D4 in C-PCM water, in PySCF, 4 runs (14 to 17 atoms): 176 to 359 s each on 16 vCPUs (AMD EPYC).", "relaxation of the lowest candidates by B3LYP-D4 in C-PCM water, in PySCF, 4 runs (8 to 17 atoms): 66 to 276 s each on 4 vCPUs (AMD EPYC, Intel Xeon).", "def2-TZVPD single points in PySCF, in four functionals in SMD water, and in ωB97M-V also in C-PCM and a vacuum, 6 runs (8 to 17 atoms): 177 to 741 s each on 4 vCPUs (AMD EPYC, Intel Xeon).", "search by a learned potential (OrbMol-v2) plus a model of solvation (8 atoms): 161 s on 4 vCPUs (AMD EPYC).", "vibrations by B3LYP-D4 in C-PCM water, in PySCF, 2 runs (8 to 11 atoms): 79 to 174 s each on 4 vCPUs (AMD EPYC)."]}